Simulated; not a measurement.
{"formula": "C17H18O", "space_group": "P-1", "property": "Bader charges", "method": {"name": "r²SCAN+rVV10, with Bader's analysis of the density", "program": "our DFT code", "known_error": "In our tests on over 100 crystals, our DFT code's and VASP's mean charges of an element differed by 0.01 e in the median, and by about 0.3 e at most, in perchlorates, where our DFT code's match a calculation with all the electrons."}, "notes": ["Sites are numbered by element in the order of the structure's list, and are given only where an element's atoms differ by 0.05 e or more.", "A Bader charge is not an oxidation state: in a salt it's usually smaller, and in an alloy it also counts how the atoms share the space.", "Our own script averages the atoms' charges, and gives any maximum of the density on a bond between two like atoms of a non-metal or metalloid to those atoms.", "The remaining notes are on the crystal's structure and ground state.", "In a crystal of molecules, the gap in r²SCAN+rVV10 was typically 35 to 45% narrower than by G₀W₀ in our tests."], "structure": {"cell": {"a": 5.71, "b": 9.796, "c": 11.127, "alpha": 92.94, "beta": 92.05, "gamma": 90.86}, "sites": [["C", "2i", 0.0093, 0.1813, 0.4933], ["C", "2i", 0.0251, 0.2797, 0.4085], ["C", "2i", 0.0549, 0.7359, 0.943], ["C", "2i", 0.0591, 0.55, 0.2917], ["C", "2i", 0.0651, 0.6466, 0.205], ["C", "2i", 0.1989, 0.159, 0.5715], ["C", "2i", 0.2321, 0.3559, 0.3981], ["C", "2i", 0.2442, 0.4599, 0.3072], ["C", "2i", 0.247, 0.9065, 0.0926], ["C", "2i", 0.2562, 0.6566, 0.1307], ["C", "2i", 0.2579, 0.7614, 0.0354], ["C", "2i", 0.405, 0.2347, 0.5629], ["C", "2i", 0.4227, 0.3308, 0.4758], ["C", "2i", 0.4365, 0.471, 0.2339], ["C", "2i", 0.442, 0.5679, 0.147], ["C", "2i", 0.4451, 0.0788, 0.2451], ["C", "2i", 0.4669, 0.9551, 0.1614], ["H", "2i", 0.0808, 0.2845, 0.8043], ["H", "2i", 0.0893, 0.4537, 0.6502], ["H", "2i", 0.0563, 0.6317, 0.9031], ["H", "2i", 0.0665, 0.8073, 0.8708], ["H", "2i", 0.1136, 0.2491, 0.0149], ["H", "2i", 0.1227, 0.7029, 0.6524], ["H", "2i", 0.0958, 0.9181, 0.1499], ["H", "2i", 0.152, 0.8773, 0.5009], ["H", "2i", 0.1845, 0.0858, 0.6407], ["H", "2i", 0.2188, 0.9802, 0.0225], ["H", "2i", 0.3457, 0.0518, 0.3232], ["H", "2i", 0.3451, 0.158, 0.2017], ["H", "2i", 0.4238, 0.752, -0.0106], ["H", "2i", 0.3828, 0.8816, 0.7238], ["H", "2i", 0.4072, 0.4255, 0.9092], ["H", "2i", 0.4165, 0.6099, 0.5293], ["H", "2i", 0.418, 0.598, 0.7563], ["H", "2i", 0.4483, 0.7782, 0.3742], ["O", "2i", 0.3457, 0.1008, 0.8521]], "relaxed_in": "r²SCAN+rVV10", "starting_structure": "a measured one from the Crystallography Open Database"}, "values": {"mean_charges_e": {"C": 0.03, "H": 0.04, "O": -1.22}, "charges_of_unlike_sites_e": {"C1": -0.05, "C2": -0.05, "C3": -0.03, "C4": -0.05, "C5": -0.06, "C6": -0.05, "C7": -0.02, "C8": -0.02, "C9": -0.05, "C10": -0.03, "C11": 0.08, "C12": -0.04, "C13": -0.05, "C14": -0.05, "C15": -0.04, "C16": -0.07, "C17": 1.01, "H1": 0.07, "H2": 0.05, "H3": 0.02, "H4": 0.0, "H5": 0.02, "H6": 0.03, "H7": 0.05, "H8": 0.05, "H9": 0.06, "H10": 0.06, "H11": 0.06, "H12": 0.05, "H13": 0.01, "H14": 0.03, "H15": 0.05, "H16": 0.05, "H17": 0.03, "H18": 0.05}, "mean_basin_volumes_Å3": {"C": 10.2, "H": 6.6, "O": 17.3}}, "ground_state": {"method": "r²SCAN+rVV10", "program": "our DFT code", "energy_above_hull_meV_per_atom": 127, "magnetic_order": "none"}, "notes_on_the_results": {"notes": ["The remaining notes are on the crystal's structure and ground state.", "Its volume ends 6% smaller than in the measured structure from which it began. The calculation leaves out thermal and zero-point expansion."]}, "run_times": {"this_property": ["Our DFT code, r²SCAN+rVV10 single point with Bader charges (72 atoms, 64 k-points): 29 s on 16 vCPUs (AMD EPYC)."]}}